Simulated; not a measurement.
{"formula": "SrPtF6", "space_group": "P-31c", "property": "elastic stiffness", "method": {"name": "r²SCAN, from the stresses under strains of about 1% with the atoms relaxed, at 0 K", "program": "dft", "known_error": "In our tests of r²SCAN on semiconductors and insulators without moments, the bulk modulus was typically 6% from the measured one (167 crystals), and the shear modulus 4%, mostly too high (57)."}, "notes": ["The constants are the independent ones, in Voigt's notation, with x along a and y in the plane of a and b.", "The first three moduli are a polycrystal's, as Hill's means of Reuss's and Voigt's bounds, and they give the sound speeds and the Debye temperature. The hydrostatic bulk modulus is a single crystal's, in the limit of zero pressure. The minimum conductivity is Cahill's estimate of what vibrations alone would carry in the same solid fully disordered, at high temperature, and isn't the crystal's.", "An elastically stable crystal can still have unstable vibrations.", "The values leave out spin–orbit coupling.", "The remaining notes are on the crystal's structure and ground state.", "In our tests on compounds of Rh, Ir, Pd, Pt or Au with oxygen or a halogen, the gap in r²SCAN was typically 30 to 50% narrower than HSE06's, which may itself be too wide.", "With spin–orbit coupling a gap in r²SCAN is usually too narrow, so it needn't be nearer the real one than the gap without."], "caution": "Some of these results are doubtful; see the notes after them.", "values": {"bulk_modulus_GPa": 18.1, "shear_modulus_GPa": 5.6, "young_modulus_GPa": 15.3, "poisson_ratio": 0.36, "elastically_stable": true, "elastic_constants_GPa": {"C11": 23.8, "C12": 11.3, "C13": 15.1, "C33": 39.6, "C44": 13.1, "C15": -8.2}, "density_g_per_cm3": 5.25, "hydrostatic_bulk_modulus_GPa": 17.3, "bulk_modulus_bounds_GPa": [17.3, 18.9], "shear_modulus_bounds_GPa": [1.7, 9.5], "universal_anisotropy_index": 23, "bulk_over_shear_modulus": 3.22, "young_moduli_along_x_y_z_GPa": [4.1, 4.1, 26.6], "linear_compressibilities_along_x_y_z_per_TPa": [26.2, 26.2, 5.25], "longitudinal_sound_speed_km_per_s": 2.21, "transverse_sound_speed_km_per_s": 1.03, "mean_sound_speed_km_per_s": 1.16, "debye_temperature_K": 139, "minimum_lattice_thermal_conductivity_W_per_m_K": 0.38}, "structure": {"cell": {"a": 5.304, "c": 10.292}, "sites": [["Sr", "2c", "1/3", "2/3", 0.25], ["Pt", "2b", 0, 0, 0], ["F", "12i", 0.027, 0.3072, 0.6119]], "relaxed_in": "r²SCAN", "starting_structure": "a calculated one from the Alexandria database"}, "ground_state": {"method": "r²SCAN", "program": "dft", "energy_above_hull_meV_per_atom": 28, "magnetic_order": "none"}, "notes_on_the_results": {"notes": ["The crystal is so anisotropic that its polycrystal's shear modulus, and what follows from that, is only a rough guide.", "Its softest strain costs so little that a small error could make it unstable, so the shear modulus, and all that follows from that, is rough.", "The remaining notes are on the crystal's structure and ground state.", "The crystal lies 28 meV per atom above another structure of this formula, one built by analogy with a form of SrNiF₆, in space group R-3m."]}, "run_times": {"this_property": ["r²SCAN relaxation in a fixed cell for the elastic constants, 5 runs (16 atoms, 75 k-points): from 7 s (2 steps) to 46 s (7 steps) on 16 vCPUs, summing to 2.0 min."]}}